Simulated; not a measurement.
{"formula": "Pd4In3Al", "space_group": "R3", "property": "orbital make-up of the electronic states", "method": {"name": "r²SCAN, with Löwdin's projections of the states", "program": "our DFT code", "known_error": "In our tests on 61 crystals, our DFT code and VASP agreed within 0.05 eV on a centre and 1 point on a share nine times in ten, but another choice of orbitals often changes a share by 10 to 60% of itself, and typically moves a centre by 0.1 eV, or by 0.3 for an early metal's d and 0.7 for a metal's p."}, "notes": ["Our DFT code projects the states on free atoms' orbitals, made orthogonal by Löwdin's method, and our own script averages over energy, so counts and shares are approximate.", "A shell's centre is the mean energy of the middle 80% of its filled states, over all its element's atoms, and its marks are the means around their 10% and 90% points. Its count includes its share of the bonds, so a formally empty shell has one too.", "Energies are from the Fermi level, and states are counted down to −12 eV, or −17 for In 5s, In 5p and Al 3p. A shell may have gaps between its marks, so its centre is a mean and needn't be a level. Weight in a distant band can pull a mark far out, and the centre too.", "Densities of states are of both spins, and are converged to about 5%, except beside narrow peaks and in dips. Those at the Fermi level are averaged over about 0.1 eV, so beside a steep edge they take in its tail.", "The rest of the states lies in shells that aren't named, such as most elements' outer s, or in no orbital, as between the atoms. Most metals' empty p shells aren't projected on, so their neighbours' counts and shares take in part of that weight.", "These states are calculated without spin–orbit coupling, which would split In 5p."], "caution": "The crystal's structure or ground state is in some doubt; see the notes after the results.", "structure": {"cell": {"a": 7.361, "c": 8.721}, "sites": [["Pd", "3a", 0, 0, 0], ["Pd", "9b", 0.0339, 0.7732, 0.4942], ["In", "9b", 0.108, 0.3968, 0.9165], ["Al", "3a", 0, 0, 0.7083]], "relaxed_in": "r²SCAN", "starting_structure": "a calculated one from the Open Quantum Materials Database"}, "values": {"filled_shells": {"Pd 4d": {"electrons_per_atom": 9.3, "centre_eV": -3.21, "lower_mark_eV": -4.8, "upper_mark_eV": -1.9}, "In 5s": {"electrons_per_atom": 1.0, "centre_eV": -6.15, "lower_mark_eV": -8.8, "upper_mark_eV": -1.2}, "In 5p": {"electrons_per_atom": 2.1, "centre_eV": -3.64, "lower_mark_eV": -7.4, "upper_mark_eV": -0.5}, "Al 3p": {"electrons_per_atom": 2.0, "centre_eV": -3.54, "lower_mark_eV": -7.3, "upper_mark_eV": -0.5}}, "states_at_the_fermi_level_per_eV_per_atom": 0.31, "mean_states_per_eV_per_atom_in_ranges_from_the_fermi_level": {"−1.5 to 0 eV": 0.41, "−0.3 to 0 eV": 0.4, "0 to 0.3 eV": 0.21, "0 to 1.5 eV": 0.22}, "shares_at_the_fermi_level_percent": {"In 5p": 37, "Pd 4d": 28, "Al 3p": 13, "In 5s": 10, "the rest": 12}, "states_at_the_fermi_level_per_eV_per_atom_of_its_element": {"Pd 4d": 0.17, "In 5s": 0.085, "In 5p": 0.3, "Al 3p": 0.31}}, "ground_state": {"method": "r²SCAN", "program": "our DFT code", "energy_above_hull_meV_per_atom": 38, "magnetic_order": "none"}, "notes_on_the_results": {"notes": ["Within 1.5 eV of the Fermi level the density of states, per eV and atom and averaged over about 0.1 eV, is highest (0.50) at −1.25 eV. Within 1.5 eV of the Fermi level it is lowest (0.12) at +0.50 eV.", "The remaining notes are on the crystal's structure and ground state.", "Another structure of this formula, one from Alexandria in space group P4/mmm, lies 15 meV per atom below the crystal."]}, "run_times": {"this_property": ["Our DFT code, r²SCAN single point with density of states (8 atoms, 7×7×7 k-mesh, 13×13×13 k-mesh for the density of states): 25 s on 16 vCPUs (AMD EPYC)."]}}